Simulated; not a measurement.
{"formula": "RbBiSe2", "space_group": "R-3m", "property": "spin–orbit splittings at the band edges", "method": {"name": "r²SCAN with spin–orbit coupling", "program": "dft", "known_error": "In our tests on 11 semiconductors with no atom heavier than tellurium, r²SCAN's split-off energies were typically 5% under the measured ones (in Carrier and Wei, arXiv:cond-mat/0403409), while its gaps are usually too narrow, and its spin splittings have had only one test against measurement (Sakano et al., arXiv:1205.3005)."}, "notes": ["The bands, and so the gap, were made self-consistent with spin–orbit coupling, with no atom moved.", "The crystal has an inversion, which with time reversal keeps every level twofold, so no band's spins are split.", "Coordinates of k are in the reciprocal axes of the conventional cell.", "The remaining notes are on the crystal's structure and ground state.", "Without spin–orbit coupling, the gap in r²SCAN+rVV10 of a compound of Pb, Bi or Po can be far wider than the real one, as it is in PbTe and Bi₂Te₃.", "With spin–orbit coupling a gap in r²SCAN+rVV10 is usually too narrow, so it needn't be nearer the real one than the gap without."], "structure": {"cell": {"a": 4.283, "c": 23.887}, "sites": [["Rb", "3a", 0, 0, 0], ["Bi", "3b", 0, 0, 0.5], ["Se", "6c", 0, 0, 0.2352]], "relaxed_in": "r²SCAN+rVV10", "starting_structure": "a calculated one, made by putting other elements into a structure from the Materials Project or the Crystallography Open Database and relaxing it with the learned potential PET-OMat"}, "values": {"r²SCAN_gap_without_the_coupling_eV": 1.45, "r²SCAN_gap_with_the_coupling_eV": 0.93, "valence_top_at": "near k = (0, 0.18, 0.53)", "conduction_bottom_at": "zone-boundary point k = (0, 0, 1.5)", "valence_spin_splitting_meV": 0, "valence_spin_splitting_coefficient_α_eV_Å": 0, "conduction_spin_splitting_meV": 0, "conduction_spin_splitting_coefficient_α_eV_Å": 0}, "ground_state": {"method": "r²SCAN+rVV10", "program": "dft", "energy_above_hull_meV_per_atom": 0, "magnetic_order": "none"}, "notes_on_the_results": {"notes": ["Without the coupling, neither edge is a threefold level that lies clear of the other bands, so no split-off energy is given."]}, "run_times": {"this_property": ["r²SCAN single point (4 atoms, 81 k-points): 3 s on 4 vCPUs (AMD EPYC 9R45).", "r²SCAN single point (4 atoms, 392 k-points): 7 s on 4 vCPUs (Intel Xeon).", "r²SCAN single point with band energies, 4 runs (4 atoms, 81 k-points): from 5 s (bands at 15 k-points) to 7 s (bands at 22 k-points) on 4 vCPUs (Intel Xeon), summing to 24 s.", "r²SCAN+SOC single point with band energies (4 atoms, 81 k-points, with a search for the band edges over many further k-points): 6 s on 16 vCPUs (Intel Xeon).", "Together these used 3.9 vCPU-minutes."]}}